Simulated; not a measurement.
{"formula": "Pd3In2Bi2", "space_group": "R-3m", "property": "Bader charges", "method": {"name": "r²SCAN+rVV10, with Bader's analysis of the density", "program": "our DFT code", "known_error": "In our tests on over 100 crystals, our DFT code's and VASP's mean charges of an element differed by 0.01 e in the median, and by about 0.3 e at most, in perchlorates, where our DFT code's match a calculation with all the electrons."}, "notes": ["Sites are numbered by element in the order of the structure's list, and are given only where an element's atoms differ by 0.05 e or more.", "A Bader charge is not an oxidation state: in a salt it's usually smaller, and in an alloy it also counts how the atoms share the space.", "Our own script averages the atoms' charges, and gives any maximum of the density on a bond between two like atoms of a non-metal or metalloid to those atoms.", "Electrons between the atoms, as in an electride, count as an atom's unless the density has a maximum there.", "The values leave out spin–orbit coupling."], "structure": {"cell": {"a": 4.545, "c": 25.338}, "sites": [["Pd", "3a", 0, 0, 0], ["Pd", "6c", 0, 0, 0.2615], ["In", "6c", 0, 0, 0.3736], ["Bi", "6c", 0, 0, 0.1196]], "relaxed_in": "r²SCAN+rVV10", "starting_structure": "a calculated one from the Alexandria database"}, "values": {"mean_charges_e": {"Pd": -0.58, "In": 0.63, "Bi": 0.24}, "charges_of_unlike_sites_e": {"Pd1": -0.51, "Pd2": -0.62}, "mean_basin_volumes_Å3": {"Pd": 19.2, "In": 17.1, "Bi": 29.6}}, "ground_state": {"method": "r²SCAN+rVV10", "program": "our DFT code", "energy_above_hull_meV_per_atom": 54, "magnetic_order": "none"}, "run_times": {"this_property": ["Our DFT code, r²SCAN+rVV10 single point with Bader charges (7 atoms, 722 k-points): 28 s on 4 vCPUs (AMD EPYC)."]}}